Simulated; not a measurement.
{"formula": "Sr2RhO4", "space_group": "I4/mmm", "property": "Raman spectrum", "method": {"name": "harmonic modes at Γ, from force constants by displacements in r²SCAN", "program": "The DFT code, with our own scripts for the modes and their symmetries", "known_error": "In our tests on 8 metals, half of 23 measured Raman lines were met within 2.1%, but three were 13 to 15% off."}, "notes": ["Only a few kinds of bond are examined in naming a mode's motion, so it may also stretch others.", "The lines' areas aren't calculated.", "Scattering by magnons is left out.", "The k-points can move a metal's low modes far: in our tests a denser mesh raised one by half in one metal, and made a large imaginary one real in another.", "Wavevectors q are in the reciprocal axes of the conventional cell.", "The remaining notes are on the crystal's structure and ground state.", "A real form can lie above another if it is made at high pressure or temperature. DFT can also misrank two forms, as r²SCAN puts rutile above anatase, and hcp Co above bcc.", "Without a U, r²SCAN can turn an insulating oxide or halide with moments into a metal.", "r²SCAN can give a metal moments that are too large, or that the real one lacks, and can choose the wrong order."], "caution": "Some of these results are doubtful; see the notes after them.", "structure": {"cell": {"a": 3.889, "c": 12.643}, "sites": [["Sr", "4e", 0, 0, 0.3545], ["Rh", "2a", 0, 0, 0], ["O", "4c", 0, 0.5, 0], ["O", "4e", 0, 0, 0.162]], "relaxed_in": "r²SCAN", "starting_structure": "a calculated one from the Materials Project"}, "values": {"lines_allowed_by_symmetry": 4, "strongest_line_cm-1": null, "strongest_line_percent_of_area": null, "strongest_line_efficiency_1e-9_per_cm_per_sr": null, "total_efficiency_1e-9_per_cm_per_sr": null, "lines": [{"frequency_cm-1": 112, "symmetry": "Eg", "kinetic_energy_and_motion": "Sr 100%"}, {"frequency_cm-1": 202, "symmetry": "A1g", "kinetic_energy_and_motion": "Sr 100%"}, {"frequency_cm-1": 235, "symmetry": "Eg", "kinetic_energy_and_motion": "O 100%"}, {"frequency_cm-1": 554, "symmetry": "A1g", "kinetic_energy_and_motion": "O 100%; stretches Rh–O"}], "optical_modes_by_where_symmetry_allows_them": {"Raman": "2A1g + 2Eg", "infrared": "3A2u + 4Eu", "neither Raman nor infrared": "B2u"}}, "ground_state": {"method": "r²SCAN", "program": "dft", "energy_above_hull_meV_per_atom": 12, "magnetic_order": "ferromagnetic", "kind_of_order_is_decided_in_this_method": false}, "notes_on_the_results": {"notes": ["In r²SCAN the crystal has no gap, so any laser would be in resonance.", "Its harmonic spectrum, by frozen waves, has a mode of 137i cm⁻¹ at q = (1/2, 1/2, 0), so the crystal may distort at 0 K, and all of this is for the undistorted structure. r²SCAN can invent an imaginary mode in a magnetic metal: in our test it gave a stable ferromagnet (hcp Co) a large one, in two programs.", "The remaining notes are on the crystal's structure and ground state.", "The crystal lies 12 meV per atom above another structure of this formula, one from the Materials Project in space group I4_1/acd.", "The magnetic order is undecided, since the lowest states are too close to rank with confidence.", "The ground state leaves out spin–orbit coupling, which is strong on Rh, and can change or remove the moments, and with them the order and any gap."]}, "run_times": {"this_property": ["r²SCAN finite-difference Γ-point phonons with their ground state (7 atoms, 972 k-points, spin-polarised): 7.6 min on 16 vCPUs (Intel Xeon)."]}}